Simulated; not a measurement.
{"formula": "La5Cu2Zn5", "space_group": "C2/m", "property": "relaxed structure and formation energy", "method": {"name": "r²SCAN", "program": "dft", "known_error": "On alloys and other crystals with few anions or none in our tests, it missed measured formation enthalpies by 0.05 eV per atom and volumes by 1.5% on average. Its competing phases and elements may have used any of our builds. Put on one zero, their energies agreed within 0.13 meV per atom in nine of ten, but about one magnetic run in fifty ended in another state."}, "notes": ["A learned potential took the relaxation's first steps, and DFT finished it. No distortion of lower symmetry was looked for, except any that an order of spins or orbitals brings, so the crystal may be unstable against one.", "The hull is built from a list of measured and predicted phases of these elements, in the same method. Most of those were relaxed by a learned potential and then loosely by DFT, which in a few left the potential's cell as it was.", "In our tests the cohesive energies of 22 transition metals missed by 0.4 eV per atom on average, and a compound carries its elements' errors in proportion.", "The states at the Fermi level are averaged over about 0.1 eV.", "A label such as La1 counts that element's sites, in the structure's order.", "The formation energy is relative to double hcp La, fcc Cu and hcp Zn.", "Our list of phases has no other structure of this formula, so none was compared."], "structure": {"cell": {"a": 16.043, "b": 4.373, "c": 11.712, "beta": 133.99}, "sites": [["La", "2a", 0, 0, 0], ["La", "4i", 0.1029, 0, 0.4065], ["La", "4i", 0.1903, 0, 0.8053], ["Cu", "4i", 0.3483, 0, 0.7354], ["Zn", "2d", 0, 0.5, 0.5], ["Zn", "4i", 0.2602, 0, 0.3325], ["Zn", "4i", 0.4415, 0, 0.1494]], "relaxed_in": "r²SCAN", "before_relaxation": {"source": "a calculated one from the Alexandria database", "space_group": "C2/m", "cell": {"a": 16.153, "b": 4.406, "c": 11.535, "beta": 133.29}, "sites": [["La", "2a", 0, 0, 0], ["La", "4i", 0.1063, 0, 0.4098], ["La", "4i", 0.1902, 0, 0.8087], ["Cu", "4i", 0.3498, 0, 0.739], ["Zn", "2d", 0, 0.5, 0.5], ["Zn", "4i", 0.2596, 0, 0.3278], ["Zn", "4i", 0.4418, 0, 0.1506]]}}, "values": {"formation_energy_eV_per_atom": -0.245, "energy_above_hull_meV_per_atom": 68, "cohesive_energy_eV_per_atom": 3.14, "band_gap_eV": 0.0, "states_at_fermi_level_per_eV_per_atom": 0.95, "unenhanced_sommerfeld_coefficient_mJ_per_K2_per_mol_of_atoms": 2.23, "density_g_per_cm3": 6.45, "volume_Å3_per_atom": 24.63, "magnetic_order": "none", "dimensions_of_bonding": 3, "is_polar": false, "nearest_neighbours_Å": {"Cu–Zn": 2.55, "Zn–Zn": 2.86, "La–Cu": 3.05, "La–Zn": 3.1}, "neighbours": {"La1": "4 Cu at 3.14 Å, 6 Zn (2 at 3.16 and 4 at 3.32 Å) and 2 La at 3.80 Å", "La2": "3 Cu (1 at 3.05 and 2 at 3.16 Å), 7 Zn at 3.10 to 3.35 Å and 3 La (1 at 3.47, 1 at 3.80 and 1 at 3.83 Å)", "La3": "7 Zn at 3.13 to 3.42 Å, 1 Cu at 3.16 Å and 2 La at 3.47 and 3.83 Å", "Cu": "3 Zn (2 at 2.55 and 1 at 2.62 Å) and 6 La (1 at 3.05, 2 at 3.14 and 3 at 3.16 Å)", "Zn1": "2 Zn at 2.86 Å (180° apart) and 8 La (4 at 3.35 and 4 at 3.42 Å)", "Zn2": "2 Cu at 2.55 Å (118° apart), 1 Zn at 2.86 Å and 6 La at 3.10 to 3.19 Å", "Zn3": "1 Cu at 2.62 Å and 7 La at 3.12 to 3.33 Å"}, "lowest_mixture_of_other_formulas": [{"formula": "LaZn", "space_group": "Pm-3m", "share_of_atoms": 0.5, "formation_energy_eV_per_atom": -0.329, "structure_is_from": "the Materials Project"}, {"formula": "LaCu2", "space_group": "P6/mmm", "share_of_atoms": 0.25, "formation_energy_eV_per_atom": -0.195, "structure_is_from": "the Materials Project"}, {"formula": "LaZn2", "space_group": "Imma", "share_of_atoms": 0.25, "formation_energy_eV_per_atom": -0.4, "structure_is_from": "the Materials Project"}], "energy_above_that_mixture_meV_per_atom": 68}, "notes_on_the_results": {"notes": ["No lower state came from starting with parallel or opposed spins."]}, "run_times": {"relaxation_and_ground_state": ["The learned potential PET-MAD, first guess at the structure, which DFT may not use (12 atoms): 15 s on 4 vCPUs (Intel Xeon).", "r²SCAN single point, 4 runs (12 atoms): from 10 s (120 k-points, light settings) to 30 s (40 k-points, spin-polarised) on 4 vCPUs (AMD EPYC), summing to 64 s.", "r²SCAN single point, 14 runs: from 11 s (12 atoms, 120 k-points, spin-polarised, light settings) to 70 s (24 atoms, 72 k-points, spin-polarised, light settings) on 16 vCPUs, summing to 5.7 min.", "r²SCAN relaxation (12 atoms, 160 k-points, 6 steps): 27 s on 16 vCPUs (AMD EPYC).", "r²SCAN single point with band energies (12 atoms, 160 k-points, bands at 225 k-points): 38 s on 16 vCPUs (AMD EPYC).", "Together these used 1.9 vCPU-hours."]}}